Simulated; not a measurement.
{"formula": "Sr2Rh4ZnAs3", "space_group": "P-4m2", "property": "optical response and colour of a metal", "method": {"name": "r²SCAN", "program": "dft", "known_error": "In our tests on 21 metals, its reflectance near 633 nm missed the measured one by 4 percentage points in the median, but by 19 to 28 in copper, TiN and AuAl₂, and in an earlier test by 38 in VN."}, "notes": ["The spectrum is that of independent particles, without local fields or spin–orbit coupling. The free electrons' damping isn't calculated, but taken as 0.1 eV. The transitions between bands are smeared by 0.1 eV, and their lifetimes, which would smooth peaks and dips, are left out.", "A reflectance is a flat surface's at normal incidence, and the colour is that of its mirror reflection in daylight. They and ε are means over polarisations. The film is free-standing and has that mean ε, and the sunlight is AM1.5G. The sphere is far smaller than the wavelength, and a value for a range is a mean over photon energy. The dip is the lowest clear local minimum from 390 to 750 nm, and its place is only rough.", "The lowest plasmon is taken as the first energy at which ε₁ rises through zero with an ε₂ under 2, or under 5 if that zero is sharp. The strongest peak of energy loss can lie far higher. Over 8 eV ε₁ often grazes zero, so the plasmon can be many eV wide, and another zero could have counted. Its energy hasn't been tested against measurement."], "structure": {"cell": {"a": 4.26, "c": 10.171}, "sites": [["Sr", "2g", 0, 0.5, 0.2547], ["Rh", "1a", 0, 0, 0], ["Rh", "1b", 0.5, 0.5, 0], ["Rh", "2g", 0, 0.5, 0.6264], ["Zn", "1c", 0.5, 0.5, 0.5], ["As", "1d", 0, 0, 0.5], ["As", "2g", 0, 0.5, 0.8661]], "relaxed_in": "r²SCAN", "starting_structure": "a calculated one from the Alexandria database"}, "values": {"unscreened_plasma_energy_of_free_electrons_eV": 3.58, "least_unscreened_plasma_energy_over_polarisations_eV": 3.41, "polarisation_of_plasmon_and_onset": "none, as they are those of the mean ε", "lowest_plasmon_eV": 14.36, "interband_onset_eV": null, "reflectance_percent": {"450 nm": 51, "550 nm": 55, "633 nm": 51, "650 nm": 52}, "permittivity_at_633_nm": {"ε1": -0.47, "ε2": 15}, "dip_in_reflectance": {"wavelength_nm": 630, "reflectance_percent": 51}, "interband_ε2": {"0.5 eV": 47, "0.75 eV": 35, "1 eV": 30, "1.25 eV": 27, "1.5 eV": 21, "2 eV": 15, "3 eV": 8.4, "5 eV": 5.2}, "plasmonic_quality_−ε1/ε2_at_633_nm": 0.03, "colour_CIELAB": {"L*": 78, "a*": -3, "b*": 4, "C*": 5}, "sunlight_absorbed_by_an_opaque_piece_percent": 44, "daylight_through_a_10_nm_film_percent": 29, "width_of_hyperbolic_range_eV": 0.0, "absorption_of_a_small_sphere_in_water_um2_per_um3": {"400 to 700 nm": 22, "700 to 1350 nm": 5.8}, "mean_interband_ε2_from_800_to_2500_nm": 31}, "ground_state": {"method": "r²SCAN", "program": "dft", "energy_above_hull_meV_per_atom": 30, "magnetic_order": "none"}, "notes_on_the_results": {"notes": ["The free electrons' plasma energy is 3.58 eV (3.7 across c and 3.4 along c). The mean ε₁ first rises through zero at 2.00 eV, but with an ε₂ of 15 that is too damped to count as a plasmon. The lowest zero that is sharp, or has little loss, is the plasmon at 14.36 eV.", "The mean ε₂ of the transitions between bands is already over 1 at 0.3 eV, the lowest energy that is looked at, so no onset is given. A clear window, in which it stays under 1 just above the plasmon, is looked for only where the plasmon lies under 5 eV.", "At 633 nm, by axis, ε is 3.7 + 15i across c and −8.9 + 14i along c. Depending on the polarisation, it reflects 45% across c and 64% along c, a contrast of 18 points by the unrounded values.", "The absorption of a small sphere of it in water has no strong, clear peak between 0.5 and 5 eV, but rises to 51 μm² per μm³ by 5 eV. The sphere's plasmon needs ε₁ near −3.5 and a small ε₂.", "From 1.04 eV to 1.72 eV, ε₁ is negative for one polarisation and positive for another, and that is the widest of several such stretches. But to count as hyperbolic it has to be larger in size than ε₂ in both, and no such range is 0.05 eV wide. Within that stretch it comes nearest at 1.44 eV, where ε is 4.1 + 20i across c and −19 + 26i along c."]}, "run_times": {"this_property": ["r²SCAN single point with independent-particle optics (10 atoms, 294 k-points, 147-point k-mesh for the optics, 160 bands, k·p interpolation between the k-points): 1.7 min on 4 vCPUs (AMD EPYC)."]}}